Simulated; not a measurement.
{"formula": "CsInPo2", "space_group": "I4/mcm", "property": "relaxed structure and formation energy", "method": {"name": "r²SCAN+rVV10", "program": "our DFT code", "known_error": "On compounds with a large volume per atom in our tests, it missed measured formation enthalpies by 0.06 eV per atom and volumes by 1.7% on average."}, "notes": ["A learned potential took the relaxation's first steps, and DFT finished it. No distortion of lower symmetry was looked for, except any that an order of spins or orbitals brings, so the crystal may be unstable against one.", "The values with spin–orbit coupling rest on a further run, with no atom moved. All the others leave it out. In our tests on six compounds, our DFT code and VASP differed by 0.01 eV per atom on average in the coupling's effect on the formation energy.", "The hull is built from a list of measured and predicted phases of these elements, in the same method. Most of those were relaxed by a learned potential and then loosely by DFT, which in a few left the potential's cell as it was.", "Without spin–orbit coupling, which lowers free atoms of Tl, Pb, Bi and Po, the cohesive energy is too high.", "The density takes Po's mass number as 209.", "The formation energy is relative to bcc Cs, fcc In and simple cubic Po.", "Nearly all the compounds of Po from which the hull is built are copies of like elements' compounds, so a missing competing phase is likelier than usual.", "Polonium has no stable isotope, so this crystal is radioactive.", "Without spin–orbit coupling, the gap in r²SCAN+rVV10 of a compound of Pb, Bi or Po can be far wider than the real one, as it is in PbTe and Bi₂Te₃.", "With spin–orbit coupling a gap in r²SCAN+rVV10 is usually too narrow, so it needn't be nearer the real one than the gap without."], "structure": {"cell": {"a": 9.282, "c": 7.63}, "sites": [["Cs", "4a", 0, 0, 0.25], ["In", "4b", 0, 0.5, 0.25], ["Po", "8h", 0.1688, 0.6688, 0]], "relaxed_in": "r²SCAN+rVV10", "before_relaxation": {"source": "a guess, made by putting other elements into another crystal's structure, with its cell estimated from like compounds, by learned potentials and a fit to DFT's volumes", "space_group": "I4/mcm", "cell": {"a": 9.457, "c": 7.723}, "sites": [["Cs", "4a", 0, 0, 0.25], ["In", "4b", 0, 0.5, 0.25], ["Po", "8h", 0.1645, 0.6645, 0]]}}, "values": {"formation_energy_eV_per_atom": -0.748, "energy_above_hull_meV_per_atom": 0, "cohesive_energy_eV_per_atom": 2.83, "band_gap_eV": 1.11, "gap_is_direct": false, "least_direct_gap_eV": 1.53, "density_g_per_cm3": 6.73, "volume_Å3_per_atom": 41.08, "magnetic_order": "none", "formation_energy_with_spin_orbit_eV_per_atom": -0.684, "band_gap_with_spin_orbit_eV": 0.45, "least_direct_gap_with_spin_orbit_eV": 0.85, "dimensions_of_bonding": 3, "is_polar": false, "nearest_neighbours_Å": {"In–Po": 2.92, "Cs–Cs": 3.81}, "neighbours": {"Cs": "2 Cs at 3.81 Å and 8 Po at 3.94 Å", "In": "4 Po at 2.92 Å [tetrahedron, angles 99 to 115°]", "Po": "2 In at 2.92 Å (81° apart) and 4 Cs at 3.94 Å"}, "shortest_distances_of_other_pairs_Å": {"In–In": 3.81}, "lowest_mixture_of_other_formulas": [{"formula": "Cs4In2Po5", "space_group": "P-1", "share_of_atoms": 0.688, "formation_energy_eV_per_atom": -0.874, "structure_is_by_analogy": true}, {"formula": "In7Po10", "space_group": "R32", "share_of_atoms": 0.283, "formation_energy_eV_per_atom": -0.267, "structure_is_by_analogy": true}, {"formula": "In2Po5", "space_group": "C2/m", "share_of_atoms": 0.029, "formation_energy_eV_per_atom": -0.21, "structure_is_by_analogy": true}], "energy_above_that_mixture_meV_per_atom": -65}, "notes_on_the_results": {"notes": ["Another structure of this formula, one built by analogy with a form of CsInTe₂, in space group C2/c, lies 20 meV per atom above the crystal.", "The relaxed crystal is itself among the listed phases, one built by analogy with a form of RbInTe₂.", "No moments survive from a start with parallel spins.", "The band gap is indirect, from Γ to the zone-boundary point k = (1, 0, 0). The least direct gap lies at Γ. Here k is in the reciprocal axes of the conventional cell."]}, "run_times": {"relaxation_and_ground_state": ["The learned potential PET-MAD, first guess at the structure, which DFT may not use (8 atoms): 10 s on 4 vCPUs (AMD EPYC).", "Our DFT code, r²SCAN+rVV10 single point, 2 runs (8 atoms, 3×3×3 k-mesh): 15 s and 25 s (spin-polarised) on 4 vCPUs.", "Our DFT code, r²SCAN+rVV10 relaxation (8 atoms, 3×3×3 k-mesh, 13 steps): 2.6 min on 4 vCPUs (Intel Xeon).", "Our DFT code, r²SCAN+rVV10 relaxation (8 atoms, 5×5×5 k-mesh, 8 steps): 46 s on 16 vCPUs (AMD EPYC).", "Our DFT code, r²SCAN+rVV10 single point with band energies, 3 runs (8 atoms, 3×3×3 k-mesh): from 18 s (bands at 37 k-points) to 21 s (bands at 18 k-points) on 4 vCPUs, summing to 59 s.", "Our DFT code, r²SCAN+rVV10+SOC single point with band energies, 2 runs (8 atoms, 3×3×3 k-mesh): 39 s (bands at 8 k-points) and 2.1 min (with a search for the band edges over many further k-points) on 16 vCPUs (AMD EPYC).", "Together these used 74 vCPU-minutes."]}}